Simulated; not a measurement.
{"series": "Guests put into the same voids of amorphous TiSi, in which only the guest changes", "guest": "Ag", "host": "amorphous TiSi", "what": "One extra Ag atom, put in turn into each cell's roomiest void and the roomiest that lies 4.5 Å or more from that, and the lowest way that was found out of the place in which it comes to rest. That can be the site of a host atom, which it has pushed away. These are single hops, often uphill or with neighbours moving too, and not a path across the film.", "method": "Plane-wave PAW DFT in our DFT code, in neutral cells at the host's own lattice, with a Gaussian smearing of 0.1 eV and no vibrational terms. r²SCAN relaxed the atoms to about 0.025 eV/Å, and ran climbing-image elastic bands to 0.06, at the one k-point (¼, ¼, ¼) and without the program's default test that a top has only one unstable direction. Its energies are single points with a search for lower electronic states, on a shifted 2×2×2 mesh, with a smooth cutoff centred on 510 eV, and are extrapolated to no smearing. PBEsol and RPBE have the same structures, scaled to the host's volume in that functional, with no relaxation or search of their own, so a very low barrier can come out negative. They start from r²SCAN's state, or for a foreign guest from V to Ni afresh, with a moment on it.", "search": "The learned potential PET-MAD-S 1.6 let the guest fall, up to six times, to any lower state that it found within 2 Å or behind a barrier under 0.3 eV. It then pulled it in up to 16 directions until it rested in a well 2 Å or more away, and relaxed up to six of those paths. r²SCAN ran up to four of the lowest. From r²SCAN's start, another learned potential then made bands to up to 32 points around the guest, and r²SCAN ran up to three of the lowest. Where r²SCAN met a lower start, both searches proposed again from there, for up to six rounds in all. r²SCAN's lowest band from the last start that moves the guest 1.8 Å or more is given, with any that ends in a well preferred.", "definitions": "The solution energy is the cell's with the guest, less the host's and that of an atom of the guest's element. Where the host relaxed to a lower state once the guest was taken out, that state is the reference (host_settled_by_eV). The barrier is the path's top over its start, and the top over the element is the sum of those two. Any settling of the glass along the path counts in its top and end. An element's reference is its crystal, relaxed in each functional: face-centred cubic Ag. A rate is (kT/h) exp(−barrier/kT), with that prefactor assumed, for a guest that is already at the start. It ignores the hop back, and so is no rate of diffusion. Neighbours lie within 0.45 Å of the sum of the two covalent radii. Charges and volumes are Bader's, and are null where the program warned of unstable basins at or beside the guest, and for Be, whose charges proved erratic. Moments are Hirshfeld's, and in a host that is otherwise no magnet a small one on the cell alone may be an artefact. atoms_near lists those within 3.6 Å of the guest, by their x, y and z from it in Å. band is at the one k-point, and gives each image's distance of the guest from its start in Å, and its energy in eV. Of the other bands, an unfinished one was usually stopped as too high, so its top is no saddle, and one to no well ends under 0.05 eV below its top. band's_warnings are the program's own codes. estimated_change_at_a_relaxed_volume_eV comes from the pressures and the bulk modulus, and isn't included in any value.", "lab_check": "This missed its check. It rests on three loose measurements of Cu's activation energy, with a mark of 25% on average. The last probably includes the energy of solution, and our mean top over the element is 58% under it. We found no value that we could use for amorphous Ta–N, Ta–Si–N, Ti–Si–N, W–N or a carbide. In 32 scored cases in metallic glasses the same barrier was on average 53% off, and too low in all. So these single hops' barriers and rates shouldn't be taken for those of long-range diffusion. No solution energy was checked.", "known_errors": "Sites differ, so in nitrides and carbides a case's mean solution energy has a standard error of about 0.24 eV (34% of its typical size), and its mean barrier one of 0.23 eV (18%). In other hosts those are 0.16 eV (26%) and 0.18 eV (16%). A missed path leaves a barrier too high, and a missed site leaves a solution energy too high and usually its barrier too low. A settling of the glass that no run exposed counts as binding, and leaves a solution energy too low. The later rounds of the search lowered the first round's top by over 0.1 eV in 161 of 791 voids. In 5% of hops the motion across the top is chiefly the host's, so the barrier of the guest's own step may differ. In 15 cases, a search twice as hard from another seed moved 90 solution energies by a mean of 0.24 eV (31% of their mean size): 22 down and 14 up by over 0.1 eV, and at worst by 2.0. It moved 88 barriers by a mean of 0.29 eV (22% of their mean size): 22 down and 24 up by over 0.1 eV, and at worst by 2.5. It moved those 15 cases' mean barriers by a mean of 0.16 eV (12% of their mean size). Going from the one k-point to the mesh moved 1309 barriers of voids and vacancies by a mean of 0.05 eV (5% of their mean size), and a 3×3×3 mesh then moved 16 voids' barriers by a mean of 0.02 eV (1% of their mean size). VASP's r²SCAN, on the same structures, differed from 23 barriers by a mean of 0.005 eV (0.5% of their mean size). The test of a top's order left 13 voids' barriers unchanged, 12 of them in metallic glasses. Three more, in trial cells of nitrides, gave no comparison, as the repeat found a lower start. No larger cell was tried.", "the_host": {"cells": "3 periodic cells with no surface, chosen from four or five for a low energy and no strong Bragg peak, though so small a cell can be partly ordered or demixed. Learned potentials quenched them from the melt (NEP89, under 1 GPa, at about 2, 10 and 30 K/ps). The learned PET-MAD-S 1.6 annealed each briefly and kept whichever of 450 or more local disturbances, swaps of unlike atoms among them, lowered it, and r²SCAN relaxed it to about zero stress. Such a glass can still settle further, and a deposited film can be more porous, less pure or crystalline.", "atoms_in_a_cell": {"Si": 54, "Ti": 54}, "in_r²SCAN_without_spin": {"density_g_cm3": 4.21, "one_cell's_rough_bulk_modulus_GPa": 140, "states_at_the_Fermi_level_per_eV_and_atom": 0.58, "mean_Bader_charges_e": {"Si": -1.16, "Ti": 1.16}}}, "over_the_voids": {"solution_energy_eV": {"count": 6, "mean": {"r²SCAN": 1.24, "PBEsol": 1.08, "RPBE": 1.19}, "r²SCAN's_range": [0.9, 1.96], "r²SCAN's_standard_error": 0.16, "methods'_agreement_beyond_0.05_eV": {"on_each_member's_sign": {"agree": 6, "disagree": 0}, "on_each_pair's_order": {"agree": 13, "disagree": 0, "too_close_to_tell": 2}}}, "barrier_eV": {"count": 6, "mean": {"r²SCAN": 0.98, "PBEsol": 0.99, "RPBE": 0.9}, "r²SCAN's_range": [1.81], "r²SCAN's_standard_error": 0.2, "methods'_agreement_beyond_0.05_eV": {"on_each_member's_sign": {"agree": 6, "disagree": 0}, "on_each_pair's_order": {"agree": 14, "disagree": 1}}}, "top_over_the_element_eV": {"count": 6, "mean": {"r²SCAN": 2.22, "PBEsol": 2.07, "RPBE": 2.09}, "r²SCAN's_range": [1.76, 3.14], "r²SCAN's_standard_error": 0.22, "methods'_agreement_beyond_0.05_eV": {"on_each_member's_sign": {"agree": 6, "disagree": 0}, "on_each_pair's_order": {"agree": 13, "disagree": 0, "too_close_to_tell": 2}}}}, "voids": [{"cell": 1, "solution_energy_eV": {"r²SCAN": 1.02, "PBEsol": 0.91, "RPBE": 0.98}, "barrier_eV": {"r²SCAN": 0.94, "PBEsol": 0.85, "RPBE": 0.85}, "top_over_the_element_eV": {"r²SCAN": 1.97, "PBEsol": 1.75, "RPBE": 1.83}, "end_over_start_eV": {"r²SCAN": 0.32, "PBEsol": 0.26, "RPBE": 0.29}, "log10_of_the_hop's_rate_per_s": {"100 °C": {"r²SCAN": 0.2, "PBEsol": 1.5, "RPBE": 1.5, "spread": 1.3}, "400 °C": {"r²SCAN": 6.1, "PBEsol": 6.8, "RPBE": 6.8, "spread": 0.7}}, "host_settled_by_eV": {"r²SCAN": 0.14}, "in_r²SCAN": {"start's_distance_from_the_void_Å": 2.1, "at_the_start": {"neighbours": {"Si": {"count": 5, "shortest_Å": 2.43, "mean_Å": 2.61}, "Ti": {"count": 5, "shortest_Å": 2.8, "mean_Å": 2.97}}, "charge_e": -0.58, "volume_Å³": 18.4, "moment_μB": 0.0, "atoms_near": "Si 1.14 2.14 0.18; Si -2.21 -0.87 0.54; Si 2.50 -0.21 -0.55; Si -0.31 -0.40 2.57; Ti 1.14 1.18 -2.27; Ti -1.26 2.43 -0.97; Ti 0.99 -2.72 -0.52; Si -1.43 0.43 -2.58; Ti -1.35 -2.02 -1.81; Ti -2.29 1.27 1.81; Si -1.18 -2.94 0.68; Si 1.55 -1.28 -2.67; Ti 0.60 1.96 2.89"}, "host_atoms_displaced_over_1_Å_at_the_start": {"Si": 1, "Ti": 2}, "rise_in_the_cell's_pressure_on_insertion_GPa": 1.8, "estimated_change_at_a_relaxed_volume_eV": {"solution_energy": -0.15, "barrier": 0.01}, "at_the_top": {"neighbours": {"Si": {"count": 5, "shortest_Å": 2.39, "mean_Å": 2.49}, "Ti": {"count": 5, "shortest_Å": 2.65, "mean_Å": 3.0}}, "charge_e": -0.7, "volume_Å³": 17.6, "moment_μB": 0.0}, "moving_most_across_the_top": "the guest", "at_the_end": {"neighbours": {"Si": {"count": 4, "shortest_Å": 2.37, "mean_Å": 2.49}, "Ti": {"count": 6, "shortest_Å": 2.65, "mean_Å": 2.93}}, "charge_e": -0.87, "volume_Å³": 18.4, "moment_μB": 0.0}, "jump_Å": 3.17, "neighbours_left_behind": 8, "other_atoms_that_moved_over_1_Å": ["Si 1.8", "Si 1.7"], "band": [[0.0, 0.0], [0.5, 0.14], [1.0, 0.29], [1.3, 0.25], [1.6, 0.27], [1.9, 0.59], [2.4, 0.91], [2.6, 0.74], [2.9, 0.39], [3.2, 0.25]], "other_bands'_tops_eV": ["1.19", "1.71 (unfinished)", "1.93 (unfinished)", "2.12 (unfinished)"], "moved_with_spin": false, "rise_in_the_cell's_pressure_from_start_to_top_GPa": -0.08}}, {"cell": 1, "barrier_eV": {"RPBE": 0.34}, "end_over_start_eV": {"PBEsol": -0.23, "RPBE": -0.42}, "log10_of_the_hop's_rate_per_s": {"100 °C": {"r²SCAN": 7.1, "PBEsol": 7.1, "RPBE": 8.3, "spread": 1.2}, "400 °C": {"r²SCAN": 9.9, "PBEsol": 10.0, "RPBE": 10.6, "spread": 0.7}}, "in_r²SCAN": {"start's_distance_from_the_void_Å": 0.7, "at_the_start": {"neighbours": {"Si": {"count": 6, "shortest_Å": 2.37, "mean_Å": 2.62}, "Ti": {"count": 6, "shortest_Å": 2.61, "mean_Å": 2.96}}, "charge_e": -0.71, "volume_Å³": 17.6, "moment_μB": 0.0, "atoms_near": "Si -1.93 1.33 -0.31; Si 0.81 -0.02 -2.36; Si 1.98 1.61 -0.36; Ti -0.34 -2.58 -0.16; Si -0.83 -1.12 2.28; Si -0.52 2.24 1.51; Ti 1.54 0.74 2.22; Si 1.67 -1.70 1.55; Ti 2.56 -1.12 -0.83; Ti 0.04 2.52 -1.72; Ti -1.81 0.06 -2.55; Ti -2.94 -1.36 0.42; Si -0.60 -2.21 -2.66"}, "host_atoms_displaced_over_1_Å_at_the_start": {"Si": 1}, "rise_in_the_cell's_pressure_on_insertion_GPa": 2.08, "estimated_change_at_a_relaxed_volume_eV": {"solution_energy": -0.16, "barrier": -0.04}, "at_the_top": {"neighbours": {"Si": {"count": 4, "shortest_Å": 2.39, "mean_Å": 2.49}, "Ti": {"count": 6, "shortest_Å": 2.67, "mean_Å": 3.05}}, "charge_e": -0.67, "volume_Å³": 18.8, "moment_μB": 0.0}, "moving_most_across_the_top": "the guest", "at_the_end": {"neighbours": {"Si": {"count": 5, "shortest_Å": 2.49, "mean_Å": 2.7}, "Ti": {"count": 8, "shortest_Å": 2.71, "mean_Å": 3.1}}, "charge_e": -0.59, "volume_Å³": 19.6, "moment_μB": 0.0}, "jump_Å": 2.31, "neighbours_left_behind": 5, "other_atoms_that_moved_over_1_Å": ["Si 2.2"], "band": [[0.0, 0.0], [0.1, 0.04], [0.4, 0.26], [0.9, 0.47], [1.3, 0.4], [1.7, 0.08], [2.0, -0.14], [2.1, -0.25], [2.3, -0.34]], "other_bands'_tops_eV": ["0.47", "0.65", "0.65", "0.69", "0.88 (unfinished)", "0.88 (unfinished)"], "moved_with_spin": false, "rise_in_the_cell's_pressure_from_start_to_top_GPa": 0.22}}, {"cell": 2, "solution_energy_eV": {"r²SCAN": 0.9, "PBEsol": 0.75, "RPBE": 0.91}, "barrier_eV": {"r²SCAN": 1.24, "PBEsol": 1.24, "RPBE": 1.13}, "top_over_the_element_eV": {"r²SCAN": 2.15, "PBEsol": 1.99, "RPBE": 2.04}, "end_over_start_eV": {"r²SCAN": 0.77, "PBEsol": 0.78, "RPBE": 0.75}, "log10_of_the_hop's_rate_per_s": {"100 °C": {"r²SCAN": -3.9, "PBEsol": -3.9, "RPBE": -2.3, "spread": 1.6}, "400 °C": {"r²SCAN": 3.8, "PBEsol": 3.9, "RPBE": 4.7, "spread": 0.9}}, "in_r²SCAN": {"start's_distance_from_the_void_Å": 0.4, "at_the_start": {"neighbours": {"Si": {"count": 4, "shortest_Å": 2.35, "mean_Å": 2.42}, "Ti": {"count": 7, "shortest_Å": 2.66, "mean_Å": 3.03}}, "charge_e": -0.83, "volume_Å³": 18.0, "moment_μB": 0.0}, "host_atoms_displaced_over_1_Å_at_the_start": {}, "rise_in_the_cell's_pressure_on_insertion_GPa": 1.38, "estimated_change_at_a_relaxed_volume_eV": {"solution_energy": -0.07, "barrier": -0.04}, "at_the_top": {"neighbours": {"Si": {"count": 2, "shortest_Å": 2.39, "mean_Å": 2.4}, "Ti": {"count": 6, "shortest_Å": 2.59, "mean_Å": 2.85}}, "charge_e": -0.99, "volume_Å³": 21.3, "moment_μB": 0.0, "atoms_near": "Si 0.54 1.43 -1.83; Si 0.77 -2.20 0.62; Ti -0.45 -0.24 2.54; Ti -2.08 1.40 -1.01; Ti 0.47 -1.97 -1.94; Ti 2.43 0.52 1.42; Ti -0.27 2.53 1.56; Ti -1.99 -2.38 0.35; Si -2.12 -1.26 -2.10; Si -2.68 1.42 1.52; Si -0.38 3.38 -0.82"}, "moving_most_across_the_top": "the guest", "at_the_end": {"neighbours": {"Si": {"count": 3, "shortest_Å": 2.38, "mean_Å": 2.49}, "Ti": {"count": 7, "shortest_Å": 2.57, "mean_Å": 2.89}}, "charge_e": -0.91, "volume_Å³": 18.9, "moment_μB": 0.0}, "jump_Å": 2.89, "neighbours_left_behind": 6, "other_atoms_that_moved_over_1_Å": ["Si 1.0", "Ti 1.0"], "band": [[0.0, 0.0], [0.1, 0.07], [0.2, 0.53], [0.3, 0.94], [0.9, 1.11], [1.5, 1.03], [1.9, 0.95], [2.0, 0.98], [2.4, 1.22], [2.8, 0.9], [2.9, 0.78]], "other_bands'_tops_eV": ["1.22", "1.87 (unfinished)", "1.92 (unfinished)", "1.93 (unfinished)", "2.46 (unfinished)"], "moved_with_spin": false, "rise_in_the_cell's_pressure_from_start_to_top_GPa": 0.36}}, {"cell": 2, "took_the_site_of_a_host_atom": "Si", "solution_energy_eV": {"r²SCAN": 1.33, "PBEsol": 1.17, "RPBE": 1.28}, "barrier_eV": {"r²SCAN": 1.81, "PBEsol": 1.8, "RPBE": 1.7}, "top_over_the_element_eV": {"r²SCAN": 3.14, "PBEsol": 2.97, "RPBE": 2.98}, "end_over_start_eV": {"r²SCAN": 0.59, "PBEsol": 0.59, "RPBE": 0.57}, "log10_of_the_hop's_rate_per_s": {"100 °C": {"r²SCAN": -11.6, "PBEsol": -11.4, "RPBE": -10.1, "spread": 1.5}, "400 °C": {"r²SCAN": -0.4, "PBEsol": -0.3, "RPBE": 0.4, "spread": 0.8}}, "in_r²SCAN": {"start's_distance_from_the_void_Å": 2.0, "at_the_start": {"neighbours": {"Si": {"count": 4, "shortest_Å": 2.31, "mean_Å": 2.47}, "Ti": {"count": 7, "shortest_Å": 2.71, "mean_Å": 2.97}}, "charge_e": -1.05, "volume_Å³": 19.8, "moment_μB": 0.0, "atoms_near": "Si -1.42 -1.43 1.13; Si 1.46 0.73 -1.86; Si -1.05 -0.02 -2.28; Si 1.58 0.31 2.04; Ti 1.69 2.11 0.22; Ti 2.55 -1.15 0.07; Ti -0.84 2.49 -1.17; Ti -2.88 0.47 -0.32; Ti -0.95 1.30 2.55; Ti 1.02 -1.62 -2.59; Ti 0.07 -3.20 -0.53"}, "host_atoms_displaced_over_1_Å_at_the_start": {"Si": 2}, "rise_in_the_cell's_pressure_on_insertion_GPa": 1.63, "estimated_change_at_a_relaxed_volume_eV": {"solution_energy": -0.09, "barrier": -0.03}, "at_the_top": {"neighbours": {"Si": {"count": 3, "shortest_Å": 2.33, "mean_Å": 2.53}, "Ti": {"count": 6, "shortest_Å": 2.6, "mean_Å": 2.86}}, "charge_e": -0.9, "volume_Å³": 19.9, "moment_μB": 0.0, "atoms_near": "Si 1.55 -1.24 -1.22; Ti -1.61 0.94 -1.81; Ti -1.35 -1.03 1.98; Si -1.97 1.44 0.93; Si 2.59 0.43 0.39; Ti 0.81 2.01 1.63; Ti 1.74 -0.92 2.24; Ti -1.25 -2.12 -1.76; Si -2.98 -0.73 -0.25; Ti 0.38 -3.08 0.85; Si 0.40 0.26 -3.22"}, "moving_most_across_the_top": "Si, 2.3 Å from the guest", "at_the_end": {"neighbours": {"Si": {"count": 1, "shortest_Å": 2.34, "mean_Å": 2.34}, "Ti": {"count": 7, "shortest_Å": 2.61, "mean_Å": 2.83}}, "charge_e": -1.16, "volume_Å³": 21.4, "moment_μB": 0.0}, "jump_Å": 2.15, "neighbours_left_behind": 7, "other_atoms_that_moved_over_1_Å": ["Si 2.5"], "band": [[0.0, 0.0], [0.3, 0.13], [0.7, 0.64], [1.1, 1.15], [1.5, 1.57], [1.9, 1.78], [2.0, 1.85], [2.1, 1.77], [2.1, 1.35], [2.1, 0.85], [2.1, 0.65]], "other_bands'_tops_eV": ["1.97", "2.67", "1.97 (to no well)", "2.21 (unfinished)", "3.06 (unfinished)"], "moved_with_spin": false, "rise_in_the_cell's_pressure_from_start_to_top_GPa": 0.24}}, {"cell": 3, "doubts": ["Some of these results are doubtful; see the notes after them."], "solution_energy_eV": {"r²SCAN": 0.9, "PBEsol": 0.72, "RPBE": 0.84}, "barrier_eV": {"r²SCAN": 0.85, "PBEsol": 0.91, "RPBE": 0.8}, "top_over_the_element_eV": {"r²SCAN": 1.76, "PBEsol": 1.62, "RPBE": 1.64}, "end_over_start_eV": {"r²SCAN": 0.47, "PBEsol": 0.46, "RPBE": 0.42}, "log10_of_the_hop's_rate_per_s": {"100 °C": {"r²SCAN": 1.4, "PBEsol": 0.7, "RPBE": 2.1, "spread": 1.4}, "400 °C": {"r²SCAN": 6.8, "PBEsol": 6.4, "RPBE": 7.1, "spread": 0.7}}, "in_r²SCAN": {"start's_distance_from_the_void_Å": 0.8, "at_the_start": {"neighbours": {"Si": {"count": 4, "shortest_Å": 2.4, "mean_Å": 2.52}, "Ti": {"count": 8, "shortest_Å": 2.65, "mean_Å": 2.93}}, "charge_e": -0.98, "volume_Å³": 18.7, "moment_μB": 0.0, "atoms_near": "Si 1.15 1.32 -1.64; Si -2.20 0.75 -0.61; Si 0.83 -1.79 -1.61; Ti -0.54 -0.45 2.55; Si 1.97 0.01 1.89; Ti 1.27 2.25 1.02; Ti -2.03 -1.92 -0.46; Ti 2.80 -0.32 -0.58; Ti 1.25 -2.40 1.02; Ti -1.50 2.03 1.78; Ti -1.23 -0.17 -2.85; Ti -1.00 2.64 -1.54"}, "host_atoms_displaced_over_1_Å_at_the_start": {"Si": 1}, "rise_in_the_cell's_pressure_on_insertion_GPa": 1.67, "estimated_change_at_a_relaxed_volume_eV": {"solution_energy": -0.1, "barrier": -0.02}, "at_the_top": {"neighbours": {"Si": {"count": 3, "shortest_Å": 2.45, "mean_Å": 2.5}, "Ti": {"count": 7, "shortest_Å": 2.71, "mean_Å": 2.96}}, "charge_e": -0.93, "volume_Å³": 20.5, "moment_μB": 0.0, "atoms_near": "Si 0.83 -2.28 -0.32; Si 0.64 2.26 -0.72; Si -1.78 1.74 0.73; Ti -2.55 -0.73 0.56; Ti 2.58 0.84 0.45; Ti -1.79 1.17 -1.91; Ti 1.45 -1.41 2.04; Ti -1.15 -1.89 -1.99; Si -0.91 -2.71 1.13; Ti -0.82 0.74 3.01; Ti 1.43 0.49 -3.00; Si 1.68 1.08 2.82"}, "moving_most_across_the_top": "Si, 5.0 Å from the guest", "at_the_end": {"neighbours": {"Si": {"count": 3, "shortest_Å": 2.39, "mean_Å": 2.55}, "Ti": {"count": 7, "shortest_Å": 2.74, "mean_Å": 2.93}}, "charge_e": -1.02, "volume_Å³": 20.9, "moment_μB": 0.0}, "jump_Å": 2.13, "neighbours_left_behind": 5, "other_atoms_that_moved_over_1_Å": ["Si 2.0", "Si 1.3", "Si 1.3", "Ti 1.1"], "band": [[0.0, 0.0], [0.1, 0.1], [0.7, 0.42], [1.2, 0.67], [1.5, 0.68], [1.6, 0.67], [1.6, 0.79], [1.8, 0.67], [2.1, 0.44], [2.1, 0.53], [2.1, 0.49]], "band's_warnings": ["neb_end_point"], "other_bands'_tops_eV": ["1.21 (unfinished)", "1.42 (unfinished)", "1.47 (unfinished)"], "moved_with_spin": false, "rise_in_the_cell's_pressure_from_start_to_top_GPa": 0.16}, "notes_on_the_results": {"doubts": ["The motion across the top is chiefly that of other atoms, so the barrier of the hopping atom's own step may differ."]}}, {"cell": 3, "solution_energy_eV": {"r²SCAN": 1.96, "PBEsol": 1.61, "RPBE": 1.8}, "barrier_eV": {"r²SCAN": 0.59, "PBEsol": 0.72, "RPBE": 0.58}, "top_over_the_element_eV": {"r²SCAN": 2.55, "PBEsol": 2.32, "RPBE": 2.38}, "end_over_start_eV": {"r²SCAN": 0.25, "PBEsol": 0.48, "RPBE": 0.32}, "log10_of_the_hop's_rate_per_s": {"100 °C": {"r²SCAN": 4.9, "PBEsol": 3.2, "RPBE": 5.1, "spread": 1.9}, "400 °C": {"r²SCAN": 8.7, "PBEsol": 7.8, "RPBE": 8.8, "spread": 1.0}}, "in_r²SCAN": {"start's_distance_from_the_void_Å": 0.5, "at_the_start": {"neighbours": {"Si": {"count": 5, "shortest_Å": 2.48, "mean_Å": 2.77}, "Ti": {"count": 6, "shortest_Å": 2.48, "mean_Å": 2.76}}, "charge_e": -0.74, "volume_Å³": 17.9, "moment_μB": 0.0, "atoms_near": "Si 1.90 -1.50 -0.52; Ti 0.83 2.28 -0.51; Ti 0.12 -0.45 2.51; Ti -2.32 -0.14 -1.20; Si -0.23 -1.10 -2.44; Ti -0.48 -2.69 -0.15; Si -2.25 -1.17 1.23; Si -1.73 2.33 0.17; Si 1.33 1.72 1.96; Ti 1.92 0.42 -2.31; Ti 3.04 0.29 0.68; Si -0.57 1.43 -2.76; Si -1.98 0.87 2.78"}, "host_atoms_displaced_over_1_Å_at_the_start": {}, "rise_in_the_cell's_pressure_on_insertion_GPa": 1.53, "estimated_change_at_a_relaxed_volume_eV": {"solution_energy": -0.08, "barrier": -0.04}, "at_the_top": {"neighbours": {"Si": {"count": 4, "shortest_Å": 2.38, "mean_Å": 2.6}, "Ti": {"count": 5, "shortest_Å": 2.46, "mean_Å": 2.83}}, "charge_e": -0.63, "volume_Å³": 17.7, "moment_μB": 0.0, "atoms_near": "Si -1.04 2.01 -0.73; Ti 0.86 -1.17 1.99; Ti 1.66 1.46 -1.20; Si -1.63 -1.88 0.65; Ti -1.68 -0.74 -1.83; Si -1.33 0.15 2.26; Si 2.29 0.92 1.35; Si 0.58 -1.42 -2.74; Si 2.36 -1.88 -1.00; Ti 0.17 -3.14 -0.75; Ti 0.74 3.15 0.89; Si 0.24 0.88 -3.39"}, "moving_most_across_the_top": "the guest", "at_the_end": {"neighbours": {"Si": {"count": 3, "shortest_Å": 2.25, "mean_Å": 2.36}, "Ti": {"count": 6, "shortest_Å": 2.55, "mean_Å": 2.77}}, "charge_e": -1.32, "volume_Å³": 19.8, "moment_μB": 0.0}, "jump_Å": 2.26, "neighbours_left_behind": 6, "other_atoms_that_moved_over_1_Å": [], "band": [[0.0, 0.0], [0.1, 0.03], [0.1, -0.02], [0.5, 0.28], [1.2, 0.63], [2.0, 0.31], [2.3, 0.25]], "band's_warnings": ["neb_end_point"], "other_bands'_tops_eV": ["0.63", "0.63", "0.63", "0.63", "0.75"], "moved_with_spin": false, "rise_in_the_cell's_pressure_from_start_to_top_GPa": 0.32}}], "run_times": ["a search for paths on the learned potential PET-MAD-S 1.6 (109 atoms): 3,127 s on 16 vCPUs (AMD EPYC).", "r²SCAN relaxations and elastic bands in our DFT code, for a guest in a void, 6 runs (109 atoms): 873 to 1,752 s each on 16 vCPUs (AMD EPYC 9755, Intel Xeon 6975P-C, Intel Xeon Platinum 8375C).", "searches for saddles and their ends with a learned potential, and not DFT, 6 runs (109 atoms): 93 to 199 s each on one shared H100.", "r²SCAN relaxations and elastic bands in our DFT code, for a guest in a void, 7 runs (109 atoms): 60 to 112 s each on one H100.", "searches for lower electronic states, and single points in r²SCAN, PBEsol and RPBE, in our DFT code, 7 runs (108 to 109 atoms): 35 to 144 s each on one H100.", "a search for paths on the learned potential PET-MAD-S 1.6 (109 atoms): 1,527 s on 4 vCPUs (AMD EPYC).", "searches for lower electronic states, and single points in r²SCAN, PBEsol and RPBE, in our DFT code (109 atoms): 4,230 s on 16 vCPUs (AMD EPYC 9755).", "r²SCAN relaxation of an element's crystal in our DFT code (1 atoms): 8 s on 8 vCPUs (AMD EPYC).", "PBEsol relaxation of an element's crystal in our DFT code (1 atoms): 6 s on 8 vCPUs (AMD EPYC).", "RPBE relaxation of an element's crystal in our DFT code (1 atoms): 7 s on 8 vCPUs (AMD EPYC).", "searches for lower electronic states, and single points in r²SCAN, PBEsol and RPBE, in our DFT code, 2 runs (108 atoms): 31 to 33 s each on one H200."]}